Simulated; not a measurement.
{"formula": "Cs2ReO3Cl3", "space_group": "Pnma", "property": "effective masses", "method": {"name": "r²SCAN+rVV10 without spin–orbit coupling or phonons, as the bare bands' conductivity masses, averaged over each edge's carriers at 300 K", "program": "The DFT code and BoltzTraP2 26.3.1"}, "notes": ["A carrier's mass is the harmonic mean over directions.", "The distance to the next band is the least at one k-point, among the states within 0.1 eV of the edge.", "Spin–orbit coupling on its heavy atoms can change the masses markedly.", "Values are capped at 50 mₑ. A heavier mass is only rough, and the interpolation's noise can make it far too light.", "Coordinates of k are in the reciprocal axes of the conventional cell.", "The remaining notes are on the crystal's structure and ground state.", "The gap in r²SCAN+rVV10 is typically 20 to 30% too narrow, by our tests."], "caution": "Some of these results are doubtful; see the notes after them.", "values": {"electron_mass_mₑ": 9.4, "electron_masses_by_direction_mₑ": {"along b": 3.2, "along c": "over 50", "along a": "over 50"}, "electron_density_of_states_mass_mₑ": 11, "effective_density_of_conduction_states_at_300_K_per_cm3": 9.3e+20, "conduction_bottom_at": "Γ", "distance_to_the_next_conduction_band_eV": 0.0, "hole_mass_mₑ": 2.1, "hole_masses_by_direction_mₑ": {"along b": 0.71, "along a": "over 50", "along c": "over 50"}, "hole_density_of_states_mass_mₑ": 8.6, "effective_density_of_valence_states_at_300_K_per_cm3": 6.3e+20, "valence_top_at": "zone-boundary point k = (0.5, 0, 0.5)", "distance_to_the_next_valence_band_eV": 0.0}, "structure": {"cell": {"a": 10.477, "b": 6.896, "c": 12.474}, "sites": [["Cs", "4c", 0.0365, 0.25, 0.1783], ["Cs", "4c", 0.3406, 0.25, 0.9086], ["Re", "4c", 0.3136, 0.25, 0.5658], ["O", "4c", 0.4174, 0.25, 0.6723], ["O", "8d", 0.1356, 0.5541, 0.9915], ["Cl", "4c", 0.118, 0.25, 0.4447], ["Cl", "8d", 0.1767, 0.0164, 0.6691]], "relaxed_in": "r²SCAN+rVV10", "starting_structure": "a calculated one from the Materials Project"}, "ground_state": {"method": "r²SCAN+rVV10", "program": "dft", "energy_above_hull_meV_per_atom": 0, "magnetic_order": "none"}, "notes_on_the_results": {"notes": ["The conduction band comes within 0.02 eV of its bottom at the zone-boundary point k = (0.5, 0, 0.5) too.", "Electrons, whose edge lies at Γ: 3.21 mₑ along b, 190 along c and 420 along a, with a harmonic mean of 9.39. Their band comes within 0.02 eV of that edge at the zone-boundary point k = (0.5, 0, 0.5), where the gap counts as direct. Their density-of-states mass, with all bands and valleys, is 11.2 mₑ. At the edge's own wavevector, the next band lies 0.02 eV higher. Among the states within 0.1 eV of the edge, that vertical distance falls to zero.", "Holes, whose edge lies at the zone-boundary point k = (0.5, 0, 0.5): 0.71 mₑ along b, 73 along a and 480 along c, with a harmonic mean of 2.10. Their density-of-states mass, with all bands and valleys, is 8.56 mₑ. Two bands meet at the edge, to within 5 meV."], "on_the_method": {"known_error": "We have no test on bands as narrow as its electrons', whose masses depend strongly on the functional, and whose real carriers often hop as small polarons, while in our tests the holes' masses of nine semiconductors were 13% off HSE06's."}}, "run_times": {"this_property": ["r²SCAN+rVV10 single point with band energies, 6 runs (36 atoms, 12 k-points): from 9 s (bands at 2 k-points) to 2.0 min (bands at 320 k-points) on 16 vCPUs (AMD EPYC), summing to 6.5 min.", "BoltzTraP2, band interpolation and Boltzmann transport (36 atoms, 22 bands, 356 irreducible k-points): 6 s on 4 vCPUs (AMD EPYC).", "Together these used 1.7 vCPU-hours."]}}